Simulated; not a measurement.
{"formula": "Mg2OSe", "space_group": "Pmmn", "property": "phonon spectrum", "method": {"name": "harmonic phonons by finite displacements in r²SCAN", "program": "The DFT code for the forces and phonopy 4.13 for the interpolation, with our own scripts for the force constants and sums", "known_error": "In our tests of r²SCAN on insulators without moments, the highest optical frequency at Γ, without any longitudinal shift, was typically 1.3% from the measured one (91 crystals) and the entropy at 298 K 1.2% (62), with nine in ten within about 6 and 4%, but one soft polar mode was 30% too low."}, "notes": ["The force constants are from frozen waves at 10 distinct wavevectors, on a superlattice that is at least 10 Å across.", "The LO–TO splitting is from Born charges and ε∞ found by perturbation theory with r²SCAN.", "The optical frequencies at Γ are without the shift of the longitudinal modes.", "The sums over the modes are given whether or not the crystal survives to each temperature, and leave out anharmonicity and thermal expansion.", "An instability between the calculated wavevectors could be missed, as could a weak one to a uniform strain.", "The Debye temperature is that of a Debye spectrum with the same mean frequency, and can lie far from the usual one, which rests on the sound waves.", "The dispersion's lines are in the reciprocal axes of the conventional cell, and run from Γ up to the wave that doubles the primitive cell. A point with * is interpolated, which is least sure for the lowest branches, and can make a real mode imaginary. At ζ = 0 the longitudinal modes have their shift for that direction.", "Wavevectors q are in the reciprocal axes of the conventional cell.", "The remaining notes are on the crystal's structure and ground state.", "The gap in r²SCAN is typically 20 to 30% too narrow, by our tests."], "values": {"has_imaginary_modes": false, "highest_frequency_cm-1": 617, "optical_frequencies_at_gamma_cm-1": [100, 112, 112, 155, 156, 164, 187, 192, 221, 221, 225, 261, 336, 337, 392, 402, 434, 470, 478, 505, 553], "highest_longitudinal_frequency_at_gamma_cm-1": 617, "frequencies_at_zone_boundary_cm-1": {"q = (0, 0, 1/2)": [56, 61, 71, 83, 115, 123, 125, 168, 178, 186, 192, 215, 219, 228, 298, 322, 336, 392, 402, 434, 478, 505, 553, 616], "q = (1/2, 1/2, 0)": [99, 99, 117, 117, 146, 146, 192, 192, 214, 214, 247, 247, 252, 252, 267, 267, 373, 373, 435, 435, 492, 492, 521, 521], "q = (1/2, 0, 1/2)": [111, 111, 117, 117, 130, 130, 182, 182, 208, 208, 276, 276, 287, 287, 313, 313, 326, 326, 418, 418, 510, 510, 528, 528], "q = (1/2, 0, 0)": [114, 114, 117, 117, 138, 138, 178, 178, 209, 209, 252, 252, 312, 312, 321, 321, 328, 328, 419, 419, 496, 496, 528, 528], "q = (0, 1/2, 1/2)": [117, 117, 119, 119, 142, 142, 171, 171, 176, 176, 257, 257, 262, 262, 330, 330, 398, 398, 411, 411, 447, 447, 576, 576], "q = (0, 1/2, 0)": [118, 118, 124, 124, 148, 148, 164, 164, 177, 177, 252, 252, 256, 256, 336, 336, 408, 408, 412, 412, 452, 452, 561, 561], "q = (1/2, 1/2, 1/2)": [121, 121, 128, 128, 131, 131, 199, 199, 207, 207, 239, 239, 252, 252, 256, 256, 374, 374, 444, 444, 493, 493, 520, 520]}, "dispersion_cm-1": {"(ζ, 0, 0)": {"ζ = 0": [0, 0, 0, 100, 112, 116, 155, 156, 164, 192, 221, 221, 225, 246, 261, 336, 337, 402, 434, 470, 478, 505, 508, 553], "ζ = 1/8*": [36, 53, 67, 115, 115, 128, 155, 159, 172, 201, 219, 219, 219, 250, 265, 336, 344, 396, 429, 459, 476, 506, 512, 551], "ζ = 1/4*": [69, 91, 116, 122, 134, 140, 152, 173, 183, 216, 222, 227, 237, 254, 279, 335, 356, 378, 416, 441, 474, 510, 514, 546], "ζ = 3/8*": [94, 110, 123, 128, 137, 140, 164, 182, 193, 216, 243, 253, 268, 281, 305, 334, 350, 351, 413, 427, 482, 508, 518, 538], "ζ = 1/2": [114, 114, 117, 117, 138, 138, 178, 178, 209, 209, 252, 252, 312, 312, 321, 321, 328, 328, 419, 419, 496, 496, 528, 528]}, "(0, ζ, 0)": {"ζ = 0": [0, 0, 0, 100, 112, 112, 155, 156, 171, 187, 192, 221, 221, 261, 298, 336, 337, 392, 402, 434, 470, 478, 553, 599], "ζ = 1/8*": [41, 44, 68, 104, 114, 127, 152, 159, 181, 187, 190, 218, 223, 264, 315, 331, 337, 393, 417, 433, 463, 469, 550, 601], "ζ = 1/4*": [79, 79, 113, 113, 115, 148, 161, 167, 185, 188, 195, 224, 231, 273, 316, 342, 353, 397, 427, 438, 448, 456, 542, 599], "ζ = 3/8*": [103, 110, 120, 122, 130, 151, 171, 176, 177, 180, 216, 243, 249, 290, 300, 348, 393, 403, 420, 420, 437, 469, 540, 586], "ζ = 1/2": [118, 118, 124, 124, 148, 148, 164, 164, 177, 177, 252, 252, 256, 256, 336, 336, 408, 408, 412, 412, 452, 452, 561, 561]}, "(0, 0, ζ)": {"ζ = 0": [0, 0, 0, 100, 112, 112, 156, 164, 187, 192, 212, 221, 221, 225, 261, 336, 346, 392, 402, 434, 470, 505, 553, 617], "ζ = 1/8*": [15, 21, 31, 95, 109, 116, 156, 164, 187, 192, 204, 220, 220, 226, 267, 336, 343, 392, 402, 434, 471, 505, 553, 617], "ζ = 1/4*": [30, 41, 62, 85, 102, 121, 153, 166, 187, 190, 192, 218, 220, 227, 280, 336, 336, 392, 402, 434, 474, 505, 553, 617], "ζ = 3/8*": [44, 59, 72, 91, 92, 124, 142, 167, 180, 186, 192, 216, 219, 228, 291, 327, 336, 392, 402, 434, 477, 505, 553, 617], "ζ = 1/2": [56, 61, 71, 83, 115, 123, 125, 168, 178, 186, 192, 215, 219, 228, 298, 322, 336, 392, 402, 434, 478, 505, 553, 616]}}, "density_of_states": {"bin_width_cm-1": 40, "percent_of_modes": [0, 2, 10, 15, 12, 10, 10, 6, 5, 5, 9, 7, 2, 6, 2, 0]}, "mean_frequency_cm-1": 278, "mean_frequency_by_element_cm-1": {"Mg": 272, "O": 429, "Se": 140}, "debye_temperature_of_the_mean_frequency_K": 534, "widest_gap_cm-1": 0, "zero_point_energy_meV_per_atom": 51.8, "vibrational_free_energy_meV_per_atom": {"50 K": 52, "100 K": 50, "200 K": 39, "298 K": 19, "600 K": -81, "1000 K": -272}, "vibrational_entropy_J_per_K_mol_atoms": {"50 K": 1.3, "100 K": 5.8, "200 K": 15.5, "298 K": 23.3, "600 K": 39.2, "1000 K": 51.6}, "isochoric_heat_capacity_J_per_K_mol_atoms": {"50 K": 3.5, "100 K": 10.0, "200 K": 17.8, "298 K": 21.0, "600 K": 23.8, "1000 K": 24.5}, "isochoric_specific_heat_at_298_K_J_per_g_K": 0.586, "mean_on_site_force_constant_N_per_m": {"Mg": 124, "O": 184, "Se": 102}, "rms_displacement_along_one_axis_at_298_K_Å": {"Mg": 0.09, "O": 0.074, "Se": 0.081}, "rms_displacement_along_one_axis_at_0_K_Å": {"Mg": 0.056, "O": 0.053, "Se": 0.041}, "rms_displacement_by_axis_at_298_K_Å": {"Mg": {"a": 0.092, "b": 0.081, "c": 0.096}, "O": {"a": 0.078, "b": 0.066, "c": 0.078}, "Se": {"a": 0.078, "b": 0.08, "c": 0.083}}}, "structure": {"origin_choice": 2, "cell": {"a": 3.684, "b": 4.047, "c": 8.092}, "sites": [["Mg", "2a", 0.25, 0.25, 0.1697], ["Mg", "2b", 0.25, 0.75, 0.4538], ["O", "2a", 0.25, 0.25, 0.4237], ["Se", "2a", 0.25, 0.25, 0.8339]], "relaxed_in": "r²SCAN", "starting_structure": "a calculated one from the Alexandria database"}, "ground_state": {"method": "r²SCAN", "program": "dft", "energy_above_hull_meV_per_atom": 71, "magnetic_order": "none"}, "notes_on_the_results": {"notes": ["The zone's boundary is listed only where a wave doubles the cell. The softest mode there has 77% of its kinetic energy on Se and 23% on Mg, and moves the atoms mostly along a.", "The spectrum has no gap wider than 6 cm⁻¹."]}, "run_times": {"this_property": ["r²SCAN single point, 37 runs: from 12 s (8 atoms, 128 k-points) to 39 s (16 atoms, 64 k-points) on 4 vCPUs (AMD EPYC), summing to 18 min.", "r²SCAN single point, 12 runs (32 atoms, 32 k-points): 15 to 27 s each on 16 vCPUs (AMD EPYC), summing to 3.9 min.", "r²SCAN DFPT permittivity and Born charges with their ground state (8 atoms, 72 k-points, 500-point k-mesh for the density and further k-points of its own for the field's response): 94 s on 4 vCPUs (AMD EPYC).", "phonopy, phonon spectrum and thermal properties from given force constants (8 atoms): 3 s on 4 vCPUs (AMD EPYC).", "phonopy, phonon density of states from given force constants (8 atoms): 2 s on 4 vCPUs (AMD EPYC).", "phonopy, phonon dispersion from given force constants (8 atoms): 2 s on 4 vCPUs (AMD EPYC).", "Together these used 2.4 vCPU-hours."]}}